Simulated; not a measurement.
{"formula": "Mg2AsN3", "space_group": "Cmc2_1", "property": "point defect", "of": {"defect": "As on Mg's site"}, "method": {"name": "HSE06 supercell at one k-point, with the atoms held where r²SCAN left them after a search in PBEsol, and corrected for its size", "program": "VASP 6.6.1, with our DFT code for the band gap and the permittivities, and pydefect 0.10.1 for the correction"}, "notes": ["Charges from +3 to −1 were calculated, in a supercell of 72 atoms whose images lie 9.9 Å apart. There, at one mean-value k-point, away from Γ, VASP relaxed 19 defect structures with PBEsol, and then, with r²SCAN, the best at each charge that the defect held. A relaxation stops, often at its first step in the second functional, once it is predicted to gain under 4 meV more in the first or 8 meV in the second, and that gain is counted. One that runs out of steps may have up to 50 meV left. The size correction (after Kumagai and Oba) uses a static permittivity of 7.6 to 10.5 by axis.", "Only the nearest neighbours are listed, so longer bonds may be left out.", "The remaining notes are on the crystal's structure and ground state.", "The gap in r²SCAN is typically 20 to 30% too narrow, by our tests."], "caution": "Some of these results are doubtful; see the notes after them.", "values": {"host_band_gap_eV": 4.1, "stable_charges": [3, 1, -1], "further_charges_may_be_stable": true, "transition_levels": [{"charges": "+3/+1", "above_valence_band_eV": 1.26, "below_conduction_band_eV": 2.84}, {"charges": "+1/-1", "above_valence_band_eV": 3.14, "below_conduction_band_eV": 0.96}]}, "structure": {"cell": {"a": 9.93, "b": 5.745, "c": 5.036}, "sites": [["Mg", "8b", 0.1661, 0.163, 0], ["As", "4a", 0, 0.3334, 0.5005], ["N", "4a", 0, 0.3675, 0.8674], ["N", "8b", 0.1494, 0.1884, 0.4138]], "relaxed_in": "r²SCAN", "starting_structure": "a calculated one, made by putting other elements into a structure from the Materials Project or the Crystallography Open Database and relaxing it with the learned potential PET-OMat"}, "ground_state": {"method": "r²SCAN", "program": "our DFT code", "energy_above_hull_meV_per_atom": 0, "magnetic_order": "none"}, "notes_on_the_results": {"notes": ["VASP then ran HSE06 on five of the defect's structures and on the perfect cell, with the atoms held. Those are the states that were stable in r²SCAN or might become so, and the hybrid hasn't tested any other charge. The valence-band top is the perfect cell's highest level, moved by r²SCAN's step from its k-point to the true top, and the gap of 4.1 eV is HSE06's by our DFT code.", "As the Fermi level rises through the gap, the defect's charge goes from +3 to +1, then −1. (+3/+1) lies 1.26 eV above the valence-band top and 2.84 eV below the conduction-band bottom. It takes more than one electron at once (negative U), and there the charge +2 lies 0.19 eV higher. (+1/−1) lies 3.14 eV above the valence-band top and 0.96 eV below the conduction-band bottom. It takes more than one electron at once, but there the charge 0 lies 0.02 eV higher, so near that a negative U isn't shown.", "Counting from the valence-band top, the study from r²SCAN's energies, in the same gap, has (+3/+1) at 1.26 eV; (+1/0) at 3.10 eV; (0/−1) at 3.17 eV.", "At a charge of +3, it has 4 N at 1.84 to 1.90 Å, where Mg had 4 N at 2.07 to 2.13 Å. At a charge of +1, it has 3 N at 1.93 to 1.99 Å, where Mg had 4 N at 2.07 to 2.13 Å (of which 1 N is now 2.71 Å away). At a charge of −1, it has 3 N at 2.04 to 2.44 Å, where Mg had 4 N at 2.07 to 2.13 Å (of which 1 N is now 3.15 Å away), and lies 0.6 Å off the site.", "HSE06 often makes so wide a gap too narrow, by a few tenths of an eV or, in the widest, by over 2 eV, so levels may lie further from one edge or both than is given, and one just inside the true gap may be missed."], "on_the_method": {"known_error": "This sort of defect wasn't checked systematically, but donors' levels deeper than 0.1 eV were 0.3 eV from measured ones on average, and anion vacancies' 0.5 eV."}}, "run_times": {"this_property": ["Our DFT code, r²SCAN single point (12 atoms, 72 k-points): 6 s on 4 vCPUs (Intel Xeon 6975P-C).", "Our DFT code, HSE06 single point with band energies (12 atoms, 36 k-points, bands at 3 k-points): 38 s on 16 vCPUs (Intel Xeon).", "Our DFT code, r²SCAN single point with band energies (12 atoms, 126 k-points, bands at 4 k-points): 8 s on 4 vCPUs (AMD EPYC 9R14).", "Our DFT code, r²SCAN DFPT Γ-point phonons, permittivity and Born charges with their ground state (12 atoms, 72 k-points, further k-points of its own for the field's response): 28 s on 16 vCPUs (AMD EPYC).", "pydefect, finite-size charge corrections, 24 runs: 2 to 3 s each on 4 vCPUs, summing to 53 s.", "Its runs, timed or not, include those on the perfect crystal, and the semilocal search for the defect's structures."]}}